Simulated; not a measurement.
{"material": "amorphous Ga₀.₇Zr₀.₃O₁.₆₅ on Ge", "family": "amorphous insulators on silicon, germanium and other cubic channels", "design": {"channel": "Ge", "host": "Ga", "guest": "Zr", "share": 0.3, "nitrogen": 0}, "what": "one periodic stack of amorphous Ga₀.₇Zr₀.₃O₁.₆₅ and Ge(001), with two interfaces", "formula": "Ga38Zr16Ge88O105", "method": "A stack is periodic, with two abrupt interfaces on Ge(001), and has no native oxide, interlayer, hydrogen or fixed charge. The insulator has just enough extra anions to take the electrons of the faces' cut bonds. The insulator was melted and quenched between the faces by the learned potential PET-MAD, with every mass set to 25 u, under restraints that keep the channel whole, its back bonds free of anions, the anions apart and the film unpolarised. Then r²SCAN relaxed it for up to about eight steps at one k-point, with the channel's inner planes held, and lined up the two sides by the potentials at their atoms. The insulator's edges are medians over 6 cells of the glass alone, which PET-MAD quenched and r²SCAN relaxed. They are from PBE0 with 1/ε∞ of exact exchange, in one snapshot of PET-MAD's zero-point and 300 K vibrations. The channel's edges are HSE06's at r²SCAN's lattice, with the valence edge raised as spin–orbit coupling raises r²SCAN's. The code is our DFT code, but for the channel's lattice and spin–orbit shift and the glass's ε∞, which are VASP's.", "check_against_measurements": {"summary": "This method failed its check, against internal photoemission from one group on 12 channels and photoemission from seven groups on silicon. Between channels, a change in the insulator's conduction edge over the channel's valence edge was 0.68 eV off (root mean square), where 0.5 was allowed and predicting no change gives 0.70. A change of insulator was 0.69 eV off for electrons, against 0.64, and 0.87 for holes, against 0.92. Without silica, both were about twice as far off as predicting no change. Against internal photoemission, the conduction edges of insulators other than silica lay 0.5 eV too low on silicon, on average, and 0.5 eV too high on germanium. Barriers for holes were 0.7 eV too high on average, and Al₂O₃'s and HfO₂'s on silicon 0.9 to 2.3 eV too high. Nine of the alloy channels weren't compared, SiGe among them. The channel's gap, which the barrier for electrons subtracts, is unchecked, as are the density, the permittivity and the bonds.", "properties": {}}, "caveats": ["The potential feels no long-range field, and it sets where the ions near the interface end up, and so the interface's dipole. Melting eight pairs again in r²SCAN moved their mean barriers by up to 0.7 eV, and the standard errors leave that out.", "A stack has a gap if r²SCAN gives it over 0.3 eV at its one k-point. The others are averaged in, and the mean is unsound if they are the majority.", "By our own rule, a cell is partly crystallised if its cations' strongest Bragg peak is over half a perfect crystal's. Glassy ones have 0.15 to 0.4 of it, and some lie between.", "The hybrid's gaps of these glasses can miss those of real films by about 2 eV either way. Silica's is 9.9 eV against a measured 8.9 (Afanas'ev and Stesmans, 2000)."], "this_stack": {"electron_barrier_ev": 1.466, "hole_barrier_ev": 3.217, "r2scan_gap_at_one_k_point_ev": 0.936}, "mean_of_all_stacks": {"electron_barrier_ev": 1.096, "hole_barrier_ev": 3.588, "percent_with_a_gap": 100.0}, "partly_crystallised": false, "strongest_bragg_peak_of_the_cations": 0.169, "mean_atom_of_the_channel_faces": {"bonds_to_insulator_anions": 2.062, "bonds_to_insulator_cations": 0.0, "bonds_along_the_face": 0.0, "share_with_under_four_bonds": 0.0}, "largest_force_left_ev_angstrom": 0.129, "quench_ps": 14.4, "structure_from_learned_potential": {"lattice_angstrom": [[11.361, 0.0, 0.0], [0.0, 11.361, 0.0], [0.0, 0.0, 32.416]], "sites_fractional": [["Ge", 0.0047, 0.9887, 0.4413], ["Ge", 0.2763, 0.2678, 0.4399], ["Ge", 0.9987, 0.4793, 0.4277], ["Ge", 0.2658, 0.7729, 0.437], ["Ge", 0.4921, 0.9698, 0.4433], ["Ge", 0.779, 0.2796, 0.4396], ["Ge", 0.4953, 0.4734, 0.4416], ["Ge", 0.783, 0.7843, 0.4394], ["Ge", 0.1346, 0.3578, 0.3903], ["Ge", 0.3867, 0.1215, 0.3992], ["Ge", 0.1306, 0.881, 0.3924], ["Ge", 0.3806, 0.6203, 0.3993], ["Ge", 0.6327, 0.3768, 0.3942], ["Ge", 0.8851, 0.1278, 0.3984], ["Ge", 0.631, 0.8751, 0.3952], ["Ge", 0.8764, 0.6293, 0.395], ["Ge", 0.9997, 0.2439, 0.3495], ["Ge", 0.2574, 0.007, 0.3516], ["Ge", 0.0029, 0.7522, 0.3509], ["Ge", 0.2527, 0.5023, 0.3519], ["Ge", 0.5045, 0.2482, 0.3524], ["Ge", 0.753, 0.0063, 0.3528], ["Ge", 0.5017, 0.7478, 0.3528], ["Ge", 0.7513, 0.5055, 0.3509], ["Ge", 0.125, 0.125, 0.3067], ["Ge", 0.375, 0.375, 0.3067], ["Ge", 0.125, 0.625, 0.3067], ["Ge", 0.375, 0.875, 0.3067], ["Ge", 0.625, 0.125, 0.3067], ["Ge", 0.875, 0.375, 0.3067], ["Ge", 0.625, 0.625, 0.3067], ["Ge", 0.875, 0.875, 0.3067], ["Ge", 0.0, 0.0, 0.2629], ["Ge", 0.25, 0.25, 0.2629], ["Ge", 0.0, 0.5, 0.2629], ["Ge", 0.25, 0.75, 0.2629], ["Ge", 0.5, 0.0, 0.2629], ["Ge", 0.75, 0.25, 0.2629], ["Ge", 0.5, 0.5, 0.2629], ["Ge", 0.75, 0.75, 0.2629], ["Ge", 0.125, 0.375, 0.219], ["Ge", 0.375, 0.125, 0.219], ["Ge", 0.125, 0.875, 0.219], ["Ge", 0.375, 0.625, 0.219], ["Ge", 0.625, 0.375, 0.219], ["Ge", 0.875, 0.125, 0.219], ["Ge", 0.625, 0.875, 0.219], ["Ge", 0.875, 0.625, 0.219], ["Ge", 0.0, 0.25, 0.1752], ["Ge", 0.25, 0.0, 0.1752], ["Ge", 0.0, 0.75, 0.1752], ["Ge", 0.25, 0.5, 0.1752], ["Ge", 0.5, 0.25, 0.1752], ["Ge", 0.75, 0.0, 0.1752], ["Ge", 0.5, 0.75, 0.1752], ["Ge", 0.75, 0.5, 0.1752], ["Ge", 0.125, 0.125, 0.1314], ["Ge", 0.375, 0.375, 0.1314], ["Ge", 0.125, 0.625, 0.1314], ["Ge", 0.375, 0.875, 0.1314], ["Ge", 0.625, 0.125, 0.1314], ["Ge", 0.875, 0.375, 0.1314], ["Ge", 0.625, 0.625, 0.1314], ["Ge", 0.875, 0.875, 0.1314], ["Ge", 0.0008, 0.9965, 0.0846], ["Ge", 0.2509, 0.2527, 0.0855], ["Ge", 0.0099, 0.497, 0.0857], ["Ge", 0.2564, 0.7426, 0.0877], ["Ge", 0.5042, 0.9963, 0.0892], ["Ge", 0.7558, 0.2444, 0.0868], ["Ge", 0.4982, 0.5026, 0.0853], ["Ge", 0.7566, 0.7479, 0.0851], ["Ge", 0.1371, 0.3797, 0.0369], ["Ge", 0.3867, 0.1273, 0.0473], ["Ge", 0.1308, 0.8627, 0.0445], ["Ge", 0.3703, 0.621, 0.0381], ["Ge", 0.6307, 0.3744, 0.0459], ["Ge", 0.8784, 0.1217, 0.0386], ["Ge", 0.6265, 0.8751, 0.0438], ["Ge", 0.8961, 0.6293, 0.0416], ["Ge", 0.9844, 0.2732, 0.9957], ["Ge", 0.2745, 0.9828, 0.0097], ["Ge", 0.041, 0.731, 0.991], ["Ge", 0.25, 0.5086, 0.981], ["Ge", 0.527, 0.2314, 0.0022], ["Ge", 0.7239, 0.0147, 0.9974], ["Ge", 0.485, 0.7746, 0.9973], ["Ge", 0.7762, 0.4848, 0.0062], ["Zr", 0.4774, 0.7325, 0.5911], ["O", 0.2133, 0.7273, 0.7018], ["O", 0.0925, 0.9547, 0.6863], ["Ga", 0.3127, 0.2806, 0.7128], ["Ga", 0.5942, 0.4697, 0.6699], ["Ga", 0.9029, 0.2507, 0.9029], ["O", 0.4769, 0.4062, 0.6358], ["Ga", 0.4532, 0.4051, 0.9234], ["O", 0.7151, 0.7677, 0.4888], ["O", 0.0094, 0.7862, 0.7799], ["O", 0.3431, 0.6353, 0.6259], ["Ga", 0.809, 0.5598, 0.7001], ["O", 0.743, 0.7676, 0.8072], ["Ga", 0.3557, 0.0145, 0.5904], ["O", 0.2989, 0.0018, 0.5349], ["O", 0.3395, 0.882, 0.9004], ["O", 0.3853, 0.8923, 0.9857], ["O", 0.2665, 0.9439, 0.6326], ["Ga", 0.8396, 0.7456, 0.7636], ["Zr", 0.9567, 0.078, 0.8334], ["O", 0.5722, 0.5014, 0.4864], ["O", 0.8849, 0.3964, 0.4607], ["O", 0.0546, 0.3079, 0.6136], ["Ga", 0.601, 0.9661, 0.6236], ["Ga", 0.2443, 0.8952, 0.7009], ["O", 0.2032, 0.1701, 0.738], ["O", 0.5641, 0.5041, 0.8999], ["Ga", 0.4424, 0.8914, 0.8575], ["O", 0.7531, 0.9337, 0.9529], ["O", 0.8781, 0.7692, 0.5723], ["O", 0.4564, 0.2344, 0.693], ["Zr", 0.5177, 0.0825, 0.7223], ["O", 0.4265, 0.1646, 0.7701], ["Ga", 0.1083, 0.4598, 0.5787], ["O", 0.1409, 0.0244, 0.8237], ["O", 0.31, 0.8175, 0.8201], ["O", 0.9711, 0.9172, 0.8585], ["O", 0.9656, 0.017, 0.6089], ["Zr", 0.5372, 0.2303, 0.6325], ["O", 0.2217, 0.3, 0.666], ["O", 0.3665, 0.9776, 0.7258], ["O", 0.3247, 0.3952, 0.7542], ["Ga", 0.1806, 0.1054, 0.5181], ["Ga", 0.6267, 0.6677, 0.8215], ["O", 0.9161, 0.6263, 0.5027], ["O", 0.3738, 0.3507, 0.878], ["O", 0.5482, 0.4906, 0.7212], ["O", 0.9926, 0.8143, 0.9497], ["Zr", 0.2821, 0.0504, 0.7805], ["Ga", 0.7781, 0.683, 0.5355], ["Ga", 0.0797, 0.6363, 0.4997], ["O", 0.0675, 0.0274, 0.4883], ["O", 0.3607, 0.76, 0.5498], ["O", 0.1174, 0.6185, 0.5548], ["Zr", 0.7838, 0.5525, 0.9054], ["Ga", 0.6659, 0.8417, 0.9184], ["O", 0.8337, 0.1139, 0.8825], ["O", 0.8086, 0.3098, 0.8121], ["Zr", 0.1737, 0.408, 0.7924], ["O", 0.9567, 0.5644, 0.9065], ["O", 0.1813, 0.7635, 0.4856], ["O", 0.3878, 0.5361, 0.9523], ["O", 0.7511, 0.9805, 0.5475], ["O", 0.542, 0.7491, 0.9442], ["O", 0.2248, 0.5957, 0.7915], ["Ga", 0.781, 0.2806, 0.7065], ["Zr", 0.0947, 0.6322, 0.7467], ["O", 0.3026, 0.1474, 0.8908], ["Ga", 0.2322, 0.2558, 0.6102], ["O", 0.4519, 0.286, 0.9597], ["O", 0.193, 0.4239, 0.9338], ["O", 0.7176, 0.5413, 0.8426], ["O", 0.9689, 0.0629, 0.7648], ["O", 0.9461, 0.2452, 0.6969], ["O", 0.3822, 0.3738, 0.4547], ["O", 0.5257, 0.0582, 0.6609], ["Zr", 0.6771, 0.3635, 0.844], ["O", 0.1756, 0.91, 0.7578], ["O", 0.563, 0.9938, 0.4914], ["Ga", 0.8399, 0.9218, 0.5914], ["Ga", 0.7596, 0.0077, 0.7543], ["Ga", 0.6334, 0.885, 0.5247], ["O", 0.0757, 0.764, 0.6336], ["Ga", 0.5966, 0.458, 0.5406], ["O", 0.7181, 0.6782, 0.7309], ["O", 0.1225, 0.5255, 0.6326], ["O", 0.5187, 0.7369, 0.8603], ["O", 0.119, 0.4717, 0.7223], ["Ga", 0.3496, 0.6584, 0.8232], ["O", 0.6376, 0.7544, 0.5596], ["O", 0.9334, 0.6548, 0.7222], ["O", 0.7856, 0.742, 0.8984], ["O", 0.3764, 0.1733, 0.6036], ["O", 0.2109, 0.0495, 0.9659], ["O", 0.3155, 0.6194, 0.8782], ["O", 0.6012, 0.9445, 0.8793], ["O", 0.7179, 0.2239, 0.4842], ["Ga", 0.2921, 0.0156, 0.9205], ["Zr", 0.1938, 0.2874, 0.8874], ["O", 0.4981, 0.5551, 0.5708], ["O", 0.2633, 0.3969, 0.58], ["O", 0.8032, 0.4218, 0.7362], ["O", 0.0842, 0.7298, 0.8703], ["Zr", 0.0435, 0.3968, 0.6705], ["O", 0.6851, 0.6036, 0.6596], ["O", 0.5305, 0.8032, 0.6493], ["O", 0.7526, 0.5186, 0.5425], ["Ga", 0.4738, 0.4593, 0.7669], ["O", 0.6774, 0.3215, 0.6644], ["Ga", 0.8872, 0.4631, 0.5164], ["O", 0.1473, 0.1484, 0.5723], ["O", 0.725, 0.5598, 0.9628], ["O", 0.706, 0.1479, 0.7291], ["Ga", 0.4617, 0.6393, 0.9066], ["O", 0.0292, 0.2199, 0.8649], ["O", 0.7921, 0.3679, 0.8966], ["O", 0.5982, 0.1994, 0.8603], ["O", 0.1132, 0.5433, 0.4567], ["O", 0.5277, 0.3581, 0.8081], ["O", 0.8966, 0.4739, 0.6629], ["O", 0.7448, 0.8952, 0.6376], ["O", 0.2227, 0.2303, 0.4877], ["O", 0.0162, 0.2381, 0.9435], ["O", 0.019, 0.4052, 0.5367], ["O", 0.1452, 0.4397, 0.8548], ["Ga", 0.0152, 0.9223, 0.7367], ["Zr", 0.7073, 0.1692, 0.5442], ["Ga", 0.6918, 0.0657, 0.8596], ["Ga", 0.2418, 0.8482, 0.5318], ["O", 0.7769, 0.0379, 0.8102], ["Ga", 0.0413, 0.1874, 0.7384], ["O", 0.8982, 0.8801, 0.4549], ["O", 0.0078, 0.5248, 0.7912], ["O", 0.485, 0.6013, 0.7975], ["Zr", 0.6689, 0.7892, 0.686], ["Ga", 0.9023, 0.407, 0.7817], ["O", 0.6279, 0.1291, 0.9796], ["Ga", 0.1033, 0.9302, 0.6262], ["Zr", 0.1289, 0.8464, 0.8242], ["O", 0.15, 0.6308, 0.9639], ["O", 0.6259, 0.9284, 0.7283], ["Zr", 0.4264, 0.2181, 0.8363], ["O", 0.3745, 0.8714, 0.4572], ["O", 0.6007, 0.3084, 0.5622], ["O", 0.87, 0.3759, 0.9838], ["Zr", 0.1337, 0.5714, 0.8964], ["O", 0.0312, 0.3015, 0.7783], ["O", 0.8638, 0.2101, 0.5587], ["O", 0.4122, 0.0302, 0.8281], ["O", 0.4972, 0.9306, 0.5811], ["Ga", 0.1978, 0.6618, 0.6495], ["Ga", 0.9918, 0.1747, 0.588], ["O", 0.8529, 0.8886, 0.7301], ["Ga", 0.3784, 0.4896, 0.6027], ["O", 0.6484, 0.1168, 0.6018], ["Ga", 0.9437, 0.7939, 0.8967], ["Ga", 0.0344, 0.7363, 0.5801], ["O", 0.1113, 0.8723, 0.5642], ["O", 0.2493, 0.2557, 0.8208]]}, "structure_after_r2scan": {"lattice_angstrom": [[11.361, 0.0, 0.0], [0.0, 11.361, 0.0], [0.0, 0.0, 32.416]], "sites_fractional": [["Ge", 0.9926, 0.9889, 0.4399], ["Ge", 0.263, 0.2732, 0.4401], ["Ge", 0.9857, 0.4793, 0.4288], ["Ge", 0.2534, 0.7762, 0.4363], ["Ge", 0.475, 0.9737, 0.442], ["Ge", 0.764, 0.2817, 0.4385], ["Ge", 0.4798, 0.4769, 0.4399], ["Ge", 0.7724, 0.7869, 0.4384], ["Ge", 0.1248, 0.3633, 0.3904], ["Ge", 0.3741, 0.1263, 0.3995], ["Ge", 0.1215, 0.8838, 0.3916], ["Ge", 0.3695, 0.6234, 0.3992], ["Ge", 0.6218, 0.3812, 0.3937], ["Ge", 0.8765, 0.1315, 0.3988], ["Ge", 0.6205, 0.8789, 0.3953], ["Ge", 0.8687, 0.631, 0.3957], ["Ge", 0.9968, 0.2427, 0.3491], ["Ge", 0.254, 0.0055, 0.3508], ["Ge", 0.999, 0.7498, 0.3505], ["Ge", 0.2489, 0.5018, 0.3512], ["Ge", 0.5002, 0.2466, 0.3519], ["Ge", 0.7495, 0.0052, 0.3523], ["Ge", 0.4975, 0.7464, 0.3523], ["Ge", 0.7485, 0.5038, 0.3503], ["Ge", 0.125, 0.125, 0.3067], ["Ge", 0.375, 0.375, 0.3067], ["Ge", 0.125, 0.625, 0.3067], ["Ge", 0.375, 0.875, 0.3067], ["Ge", 0.625, 0.125, 0.3067], ["Ge", 0.875, 0.375, 0.3067], ["Ge", 0.625, 0.625, 0.3067], ["Ge", 0.875, 0.875, 0.3067], ["Ge", 0.0, 0.0, 0.2629], ["Ge", 0.25, 0.25, 0.2629], ["Ge", 0.0, 0.5, 0.2629], ["Ge", 0.25, 0.75, 0.2629], ["Ge", 0.5, 0.0, 0.2629], ["Ge", 0.75, 0.25, 0.2629], ["Ge", 0.5, 0.5, 0.2629], ["Ge", 0.75, 0.75, 0.2629], ["Ge", 0.125, 0.375, 0.219], ["Ge", 0.375, 0.125, 0.219], ["Ge", 0.125, 0.875, 0.219], ["Ge", 0.375, 0.625, 0.219], ["Ge", 0.625, 0.375, 0.219], ["Ge", 0.875, 0.125, 0.219], ["Ge", 0.625, 0.875, 0.219], ["Ge", 0.875, 0.625, 0.219], ["Ge", 0.0, 0.25, 0.1752], ["Ge", 0.25, 0.0, 0.1752], ["Ge", 0.0, 0.75, 0.1752], ["Ge", 0.25, 0.5, 0.1752], ["Ge", 0.5, 0.25, 0.1752], ["Ge", 0.75, 0.0, 0.1752], ["Ge", 0.5, 0.75, 0.1752], ["Ge", 0.75, 0.5, 0.1752], ["Ge", 0.125, 0.125, 0.1314], ["Ge", 0.375, 0.375, 0.1314], ["Ge", 0.125, 0.625, 0.1314], ["Ge", 0.375, 0.875, 0.1314], ["Ge", 0.625, 0.125, 0.1314], ["Ge", 0.875, 0.375, 0.1314], ["Ge", 0.625, 0.625, 0.1314], ["Ge", 0.875, 0.875, 0.1314], ["Ge", 0.9955, 0.0004, 0.0853], ["Ge", 0.2469, 0.2553, 0.0865], ["Ge", 0.0058, 0.4991, 0.0858], ["Ge", 0.2527, 0.7448, 0.0882], ["Ge", 0.5019, 0.9974, 0.0898], ["Ge", 0.7529, 0.246, 0.0866], ["Ge", 0.4944, 0.5046, 0.0861], ["Ge", 0.7531, 0.7501, 0.0859], ["Ge", 0.1279, 0.3779, 0.0366], ["Ge", 0.3806, 0.1285, 0.0489], ["Ge", 0.1229, 0.8654, 0.0463], ["Ge", 0.3629, 0.6207, 0.0386], ["Ge", 0.6229, 0.3749, 0.0464], ["Ge", 0.8708, 0.1207, 0.037], ["Ge", 0.6202, 0.8733, 0.0438], ["Ge", 0.8861, 0.6291, 0.0419], ["Ge", 0.9725, 0.276, 0.995], ["Ge", 0.2663, 0.9851, 0.0126], ["Ge", 0.0247, 0.7393, 0.9939], ["Ge", 0.229, 0.5144, 0.9836], ["Ge", 0.5162, 0.2336, 0.0038], ["Ge", 0.7106, 0.016, 0.9976], ["Ge", 0.4724, 0.7754, 0.999], ["Ge", 0.7641, 0.4867, 0.0067], ["Zr", 0.443, 0.7387, 0.591], ["O", 0.1727, 0.7288, 0.7014], ["O", 0.0511, 0.956, 0.6871], ["Ga", 0.2708, 0.2807, 0.7164], ["Ga", 0.5536, 0.4741, 0.6712], ["Ga", 0.8708, 0.258, 0.9029], ["O", 0.4375, 0.4108, 0.6365], ["Ga", 0.4253, 0.4047, 0.9258], ["O", 0.6992, 0.7748, 0.4878], ["O", 0.9667, 0.7897, 0.7817], ["O", 0.3059, 0.6383, 0.6247], ["Ga", 0.7693, 0.5645, 0.7003], ["O", 0.7017, 0.7761, 0.807], ["Ga", 0.3167, 0.018, 0.5929], ["O", 0.2699, 0.0103, 0.5369], ["O", 0.3139, 0.8855, 0.9045], ["O", 0.3758, 0.895, 0.9885], ["O", 0.2257, 0.9485, 0.6352], ["Ga", 0.7994, 0.7506, 0.7638], ["Zr", 0.9202, 0.0814, 0.8346], ["O", 0.55, 0.5202, 0.4848], ["O", 0.8665, 0.3998, 0.4605], ["O", 0.0179, 0.3047, 0.6166], ["Ga", 0.5702, 0.9804, 0.6218], ["Ga", 0.2046, 0.8968, 0.7006], ["O", 0.1637, 0.1676, 0.7416], ["O", 0.534, 0.5017, 0.8996], ["Ga", 0.4095, 0.8967, 0.8599], ["O", 0.7298, 0.9356, 0.9522], ["O", 0.8442, 0.773, 0.5729], ["O", 0.4131, 0.2344, 0.6949], ["Zr", 0.4798, 0.0854, 0.724], ["O", 0.3842, 0.1656, 0.7716], ["Ga", 0.0729, 0.4651, 0.58], ["O", 0.1038, 0.0246, 0.8236], ["O", 0.2725, 0.8268, 0.8222], ["O", 0.9377, 0.9223, 0.8611], ["O", 0.9304, 0.0203, 0.6089], ["Zr", 0.495, 0.2352, 0.6353], ["O", 0.1801, 0.3, 0.6697], ["O", 0.3294, 0.9758, 0.7266], ["O", 0.2809, 0.3991, 0.7571], ["Ga", 0.1561, 0.1164, 0.5178], ["Ga", 0.5894, 0.6729, 0.8216], ["O", 0.8944, 0.6317, 0.5032], ["O", 0.3378, 0.3482, 0.8832], ["O", 0.5044, 0.4877, 0.7224], ["O", 0.9703, 0.8217, 0.953], ["Zr", 0.2474, 0.0426, 0.7815], ["Ga", 0.7484, 0.6875, 0.5351], ["Ga", 0.0588, 0.6423, 0.4993], ["O", 0.0576, 0.0238, 0.487], ["O", 0.3232, 0.7677, 0.5514], ["O", 0.0868, 0.6211, 0.5551], ["Zr", 0.7567, 0.5589, 0.9059], ["Ga", 0.6372, 0.8465, 0.9185], ["O", 0.7982, 0.1209, 0.8841], ["O", 0.7632, 0.3209, 0.8134], ["Zr", 0.1308, 0.4149, 0.7959], ["O", 0.9287, 0.5711, 0.9099], ["O", 0.161, 0.7662, 0.484], ["O", 0.364, 0.5399, 0.953], ["O", 0.7139, 0.9858, 0.5499], ["O", 0.52, 0.748, 0.9449], ["O", 0.1821, 0.6054, 0.7939], ["Ga", 0.7403, 0.2851, 0.7084], ["Zr", 0.055, 0.6366, 0.747], ["O", 0.2543, 0.147, 0.8913], ["Ga", 0.1914, 0.2596, 0.613], ["O", 0.4333, 0.2891, 0.9632], ["O", 0.1639, 0.4314, 0.9374], ["O", 0.6826, 0.5501, 0.8431], ["O", 0.9299, 0.0663, 0.7665], ["O", 0.9054, 0.2506, 0.6999], ["O", 0.3738, 0.3726, 0.4561], ["O", 0.4994, 0.0632, 0.663], ["Zr", 0.6334, 0.3734, 0.8466], ["O", 0.1363, 0.9069, 0.7579], ["O", 0.5422, 0.0022, 0.4909], ["Ga", 0.8048, 0.9247, 0.5921], ["Ga", 0.7213, 0.0121, 0.7563], ["Ga", 0.6121, 0.887, 0.5212], ["O", 0.0399, 0.7675, 0.6321], ["Ga", 0.566, 0.4691, 0.5382], ["O", 0.6774, 0.6842, 0.7311], ["O", 0.0831, 0.5282, 0.634], ["O", 0.4854, 0.7417, 0.8616], ["O", 0.0779, 0.4783, 0.7233], ["Ga", 0.3108, 0.6666, 0.824], ["O", 0.6022, 0.7596, 0.557], ["O", 0.8933, 0.6591, 0.7232], ["O", 0.7587, 0.7474, 0.8997], ["O", 0.3347, 0.176, 0.6077], ["O", 0.1937, 0.0529, 0.9706], ["O", 0.2846, 0.6235, 0.8792], ["O", 0.5678, 0.9508, 0.8812], ["O", 0.6987, 0.227, 0.4825], ["Ga", 0.2582, 0.0187, 0.9223], ["Zr", 0.1542, 0.2935, 0.891], ["O", 0.4649, 0.56, 0.57], ["O", 0.2259, 0.3991, 0.5821], ["O", 0.7619, 0.4281, 0.7373], ["O", 0.0539, 0.737, 0.8736], ["Zr", 0.0034, 0.3991, 0.6719], ["O", 0.6455, 0.6049, 0.6608], ["O", 0.4902, 0.7969, 0.6513], ["O", 0.7245, 0.5254, 0.5415], ["Ga", 0.4304, 0.4636, 0.7686], ["O", 0.6357, 0.3239, 0.6666], ["Ga", 0.8604, 0.4704, 0.5153], ["O", 0.1114, 0.1558, 0.5711], ["O", 0.7039, 0.5591, 0.9638], ["O", 0.6659, 0.1529, 0.7321], ["Ga", 0.4327, 0.6401, 0.9071], ["O", 0.9923, 0.2246, 0.8639], ["O", 0.7607, 0.375, 0.8971], ["O", 0.5579, 0.2069, 0.8626], ["O", 0.0953, 0.5316, 0.4625], ["O", 0.483, 0.3647, 0.8107], ["O", 0.8574, 0.4766, 0.664], ["O", 0.7057, 0.9006, 0.6376], ["O", 0.2004, 0.2395, 0.4872], ["O", 0.9967, 0.2467, 0.9408], ["O", 0.9765, 0.4017, 0.5424], ["O", 0.1072, 0.4477, 0.8588], ["Ga", 0.9762, 0.9264, 0.7378], ["Zr", 0.6681, 0.1765, 0.542], ["Ga", 0.6545, 0.0758, 0.8615], ["Ga", 0.2099, 0.859, 0.5302], ["O", 0.7394, 0.0445, 0.8123], ["Ga", 0.0028, 0.1912, 0.7405], ["O", 0.8902, 0.8775, 0.4547], ["O", 0.9676, 0.5296, 0.793], ["O", 0.4451, 0.6085, 0.7979], ["Zr", 0.6257, 0.7961, 0.6868], ["Ga", 0.8605, 0.4132, 0.7828], ["O", 0.6165, 0.1327, 0.9808], ["Ga", 0.0638, 0.9337, 0.6271], ["Zr", 0.0878, 0.8472, 0.8252], ["O", 0.1299, 0.6382, 0.9671], ["O", 0.5869, 0.9325, 0.7306], ["Zr", 0.3839, 0.2224, 0.8379], ["O", 0.3602, 0.8736, 0.4581], ["O", 0.5659, 0.3182, 0.5566], ["O", 0.8563, 0.377, 0.9842], ["Zr", 0.1059, 0.5794, 0.9004], ["O", 0.9913, 0.308, 0.7797], ["O", 0.8222, 0.2104, 0.561], ["O", 0.3766, 0.0343, 0.8303], ["O", 0.4559, 0.9331, 0.5859], ["Ga", 0.1612, 0.6648, 0.6487], ["Ga", 0.956, 0.1796, 0.5867], ["O", 0.814, 0.8946, 0.7313], ["Ga", 0.3446, 0.494, 0.6011], ["O", 0.6008, 0.13, 0.5998], ["Ga", 0.915, 0.802, 0.9006], ["Ga", 0.0025, 0.7424, 0.5779], ["O", 0.0785, 0.8778, 0.5628], ["O", 0.2104, 0.2686, 0.8245]]}, "definitions": "The barrier for holes is the channel's valence edge less the insulator's, and that for electrons is the insulator's conduction edge less the channel's. By our own rule, the glass's valence edge passes over one filled level for every 20 anions, which in oxides usually puts it 0.2 to 0.7 eV under the highest, and with nitrogen can put it further. Its conduction edge passes over up to as many empty levels that are spread over fewer than ten atoms.", "run_times": ["r²SCAN and HSE06 on the channel's crystal in our DFT code (8 atoms): 44 s on 16 vCPUs (Intel Xeon).", "melt, quench and vibrations of the glass with PET-MAD, 6 runs (114 atoms): 2,698 to 2,878 s each on 4 vCPUs (AMD EPYC).", "r²SCAN relaxation of the glass in our DFT code, 6 runs (114 atoms): 90 to 799 s each on 16 vCPUs (AMD EPYC, Intel Xeon).", "levels of the glass in our DFT code, once with HSE06 and twice with dielectric-dependent PBE0, 6 runs (114 atoms): 331 to 737 s each on 16 vCPUs (AMD EPYC, Intel Xeon).", "melt and quench of the insulator on the channel with PET-MAD, 10 runs (247 atoms): 568 to 1,208 s each on 16 vCPUs (AMD EPYC, Intel Xeon).", "r²SCAN relaxation of the stack in our DFT code, 10 runs (247 atoms): 283 to 828 s each on 16 vCPUs (Intel Xeon)."]}